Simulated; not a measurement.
{"formula": "K3PdH3", "space_group": "P4_2/mnm", "property": "Bader charges", "method": {"name": "r²SCAN, with Bader's analysis of the density", "program": "our DFT code", "known_error": "In our tests on over 100 crystals, our DFT code's and VASP's mean charges of an element differed by 0.01 e in the median, and by about 0.3 e at most, in perchlorates, where our DFT code's match a calculation with all the electrons."}, "notes": ["Sites are numbered by element in the order of the structure's list, and are given only where an element's atoms differ by 0.05 e or more.", "A Bader charge is not an oxidation state: in a salt it's usually smaller, and in an alloy it also counts how the atoms share the space.", "Our own script averages the atoms' charges, and gives any maximum of the density on a bond between two like atoms of a non-metal or metalloid to those atoms.", "The remaining notes are on the crystal's structure and ground state.", "The gap in r²SCAN is typically 20 to 30% too narrow, by our tests."], "values": {"mean_charges_e": {"K": 0.78, "Pd": -0.62, "H": -0.57}, "charges_of_unlike_sites_e": {"H1": -0.47, "H2": -0.48, "H3": -0.47, "H4": -0.76}, "mean_basin_volumes_Å3": {"K": 22.8, "Pd": 38.8, "H": 13.7}}, "structure": {"cell": {"a": 10.744, "c": 10.26}, "sites": [["K", "4f", 0.2063, 0.2063, 0], ["K", "4g", 0.2045, 0.7955, 0], ["K", "16k", -0.0042, 0.2502, 0.2899], ["Pd", "2a", 0, 0, 0], ["Pd", "2b", 0, 0, 0.5], ["Pd", "4c", 0, 0.5, 0], ["H", "4e", 0, 0, 0.1636], ["H", "4f", 0.3897, 0.3897, 0], ["H", "8i", -0.0005, 0.3451, 0], ["H", "8j", 0.245, 0.245, 0.2553]], "relaxed_in": "r²SCAN", "starting_structure": "a measured one, of the deuterated compound, from the Crystallography Open Database"}, "ground_state": {"method": "r²SCAN", "program": "our DFT code", "energy_above_hull_meV_per_atom": 12, "magnetic_order": "none"}, "run_times": {"this_property": ["Our DFT code, r²SCAN single point with Bader charges (56 atoms, 36 k-points): 27 s on 16 vCPUs (AMD EPYC)."]}}